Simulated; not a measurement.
{"formula": "Sr4InGa2", "space_group": "R-3m", "property": "electric field gradients and quadrupole couplings", "method": {"name": "r²SCAN", "program": "dft", "known_error": "In our tests on 74 crystals, none a known magnet or with a U, 83 quadrupole couplings lay typically 10% from the measured ones, but small ones can be far off, and in four salts with nearly degenerate d orbitals Fe's Mössbauer splittings were mostly 1.6 to 3 times too large."}, "notes": ["The gradients are for atoms at rest. Vzz is the tensor's principal value of largest size. A coupling is the size of eQVzz/h, for the isotope's tabulated quadrupole moment Q (Stone, IAEA, INDC(NDS)-0833, 2021). A site's number counts its element's sites in the structure's order.", "Spin–orbit coupling is left out, which can move the gradients at and beside In. In our tests it moved some heavy elements' by next to nothing, and Bi's in Bi₂Se₃ by over half.", "The gradients are those of the magnetic state, whose order, uneven filling of the orbitals or slight distortion can give a site a gradient or an asymmetry that the structure's symmetry forbids. Where it makes a site's atoms differ, the largest is given. An NQR line leaves out the hyperfine field of that order, which would split it."], "caution": "Some of these results are doubtful; see the notes after them.", "values": {"sites": {"Sr1": {"Vzz_1e21_V_per_m2": -3.3, "asymmetry": 0.0, "isotope": "87Sr", "quadrupole_coupling_size_MHz": 24.3, "highest_NQR_line_MHz": 4.05}, "Sr2": {"Vzz_1e21_V_per_m2": 2.68, "asymmetry": 0.0, "isotope": "87Sr", "quadrupole_coupling_size_MHz": 19.8, "highest_NQR_line_MHz": 3.3}, "In": {"Vzz_1e21_V_per_m2": -0.66, "asymmetry": 0.0, "isotope": "115In", "quadrupole_coupling_size_MHz": 12.4, "highest_NQR_line_MHz": 2.07}, "Ga": {"Vzz_1e21_V_per_m2": -0.77, "asymmetry": 0.0, "Vzz_axis": "along c (towards a neighbouring Sr)", "isotope": "69Ga", "quadrupole_coupling_size_MHz": 3.17, "highest_NQR_line_MHz": 1.58}}}, "structure": {"cell": {"a": 5.565, "c": 27.245}, "sites": [["Sr", "6c", 0, 0, 0.1262], ["Sr", "6c", 0, 0, 0.3777], ["In", "3a", 0, 0, 0], ["Ga", "6c", 0, 0, 0.2519]], "relaxed_in": "r²SCAN", "starting_structure": "a calculated one from the Alexandria database"}, "ground_state": {"method": "r²SCAN", "program": "dft", "energy_above_hull_meV_per_atom": 107, "magnetic_order": "ferrimagnetic"}, "notes_on_the_results": {"notes": ["By Löwdin's projections, Ga's p orbital along the axis of Vzz holds 0.81 electrons, and the two across it 0.78 each on average. These counts move charge from anions to cations, so they compare only between sites with like neighbours, and to about 0.03 electron. In our tests an imbalance of under 0.2 electron followed the gradient poorly.", "At Sr1, Sr2 and In, a coarser mesh of k-points may change the gradient by up to a quarter, or by 0.04 × 10²¹ V/m² where it is small.", "The remaining notes are on the crystal's structure and ground state.", "DFT often gives a metal weak moments that the real one lacks, so this one's may not be real."]}, "run_times": {"this_property": ["r²SCAN single point with electric field gradients, 2 runs (7 atoms, spin-polarised): 48 s (864 k-points) and 78 s (1,728 k-points) on 16 vCPUs (AMD EPYC).", "r²SCAN single point (7 atoms, 392 k-points, spin-polarised): 1.8 min on 4 vCPUs (Intel Xeon).", "Together these used 41 vCPU-minutes."]}}